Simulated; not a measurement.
{"property": "binding energies and charge levels of a defect pair", "host": "zinc-blende InP", "formula": "InP", "space_group": "F-43m", "defect": "Mg on a site of In next to a vacancy of In", "symbol": "Mg_In–v_In", "method": "The defects' values and the gaps are calculated by DFT, and not measured. The main ones are the hybrid HSE06's, with r²SCAN's beside them where those were obtained. The program is the DFT code (and for some runs version 0.2.0), a plane-wave PAW code, at 420 eV, with one mean-value k-point in each supercell. In every functional the cell is held at r²SCAN's lattice, and the host's sites and the distances between them are r²SCAN's. At each charge r²SCAN relaxed many starts in the small cell (sites, bonds made or broken, spins and random moves), and the best of those in the main cell. HSE06 then relaxed the best few at the charges that might be stable, with further starts where a carrier might settle on one atom. In the main cell the lowest states' energies add r²SCAN's change from that k-point to a 2×2×2 mesh. Charged cells have Kumagai and Oba's correction (Phys. Rev. B 89, 195205), by our own code, with the static permittivity. Band edges are the perfect crystal's in the same functional, a hybrid's from a coarse mesh plus r²SCAN's change to a fine one, and they aren't shifted to the measured gap. As a check of the size, r²SCAN's lowest structures were relaxed again in the large cell. There is no spin–orbit coupling, dispersion term or vibrational energy. Each run's spin is collinear and fixed. Open shells with no net spin were tried only on dangling bonds in a covalent crystal, or where some moments had turned over by themselves. Holes on separate anions were mostly tried only with parallel spins, so their net spin is undecided.", "known_error": "Against 60 measured levels of pairs, most of them in Si and none a deep one in an oxide, this method's HSE06 missed by 0.09 eV on average and by at most 0.42, so close levels or spins may be in the wrong order, and 14 of the 60 came out metastable or at or beyond a band's edge. Against 18 measured binding energies HSE06 missed by 0.21 eV on average and by at most 0.74, nearly always binding too strongly. Other functionals' values weren't checked against measurements. Levels in wide-gap oxides and nitrides are probably less sure, since they move with the share of exact exchange. The large cell moved about 95% of r²SCAN's levels and bindings by 0.09 eV or less, though it tends to move a layered host's further. Searching 61 defects again, with three times the random moves, found a lower state in HSE06 for 5 of them, by 0.2 to 0.5 eV, and at 7 of 183 stable charges.", "definitions": "The two parts are nearest neighbours of their kinds of site, and an interstitial lies beside its partner or on an atom beside it. A binding energy is the separate parts' energy less the pair's, so it's positive where they attract. At a fixed charge the parts share it in the cheapest way that their counted states allow, which may leave a hole (h⁺) or an electron (e⁻) to the crystal. At a given Fermi level each has its own stable charge, and electrons come and go at that level. A neutral defect is the lowest of its neutral state and its charged ones with their carriers given to the crystal, at the band's edge or self-trapped. Each charge has the lowest sites, shape and spin that were found for it, so a level may join states on unlike sites. Levels are thermodynamic. Stable charges, structures and unlabelled values are HSE06's. A level at or just beyond an edge is of a localised state, and may lie inside the real gap, above all where HSE06's is too narrow. Another functional's values are for the same charges, from its own valence band, and may lie outside its own gap. They're left out where no such state was obtained in it, or its lowest isn't counted. A state isn't counted if a carrier has over 30% of its weight spread on the far half of the atoms, so shallow, hydrogen-like levels are missing, and such a donor or acceptor shows as charged across the gap. Nor is one in which the host breaks down at an extreme charge, by joining its anions with more holes than the parts bring or by further atoms leaving their sites, though most that have a milder charge's shape do count, as do most pairs with v_O at +2. Such states weren't searched in full. A state's energy is its cell's less the perfect cell's, with its electrons exchanged at the valence band's top and no reservoir for its atoms. Its nearest atoms are in Å from its middle. An atom's moment is the spin in its share of the cell, which can be a neighbour's dangling bond's. A small v is a vacancy.", "notes_with_values_in_HSE06_unless_they_name_another_method": ["Some of these results are doubtful; see the notes after them."], "band_gap_eV": {"HSE06": 1.35, "r2SCAN": 1.03}, "binding_energies": {"at_fixed_charge": [{"reaction": "Mg_In(-1) + v_In(0) + h⁺ → Mg_In–v_In(0)", "doubt": "Undecided, since in HSE06 it would move by -1.3 eV with the rearranged states that aren't counted.", "binding_eV": {"HSE06": 1.87}}, {"reaction": "Mg_In(-1) + v_In(-2) → Mg_In–v_In(-3)", "binding_eV": {"HSE06": -0.38, "r2SCAN": -0.36, "r2SCAN_in_the_large_cell": -0.37}}], "by_fermi_level_in_HSE06": [{"fermi_level": "the valence band's top", "reaction": "Mg_In(-1) + v_In(0) → Mg_In–v_In(0) + e⁻", "doubt": "Undecided, since in HSE06 it would move by -1.3 eV with the rearranged states that aren't counted.", "binding_eV": {"HSE06": 1.87}}, {"fermi_level": "mid-gap", "reaction": "Mg_In(-1) + v_In(-2) → Mg_In–v_In(0) + 3 e⁻", "doubt": "Undecided, since in HSE06 it would move by -0.5 eV with the rearranged states that aren't counted.", "binding_eV": {"HSE06": 1.11}}, {"fermi_level": "the conduction band's bottom", "reaction": "Mg_In(-1) + v_In(-3) → Mg_In–v_In(-3) + e⁻", "binding_eV": {"HSE06": -0.77}}], "between_neutral_defects_in_HSE06": {"binding_eV": {"HSE06": 1.87}, "with_their_carriers_in_the_crystal": ["Mg_In(-1)"]}}, "stable_charges_in_HSE06": [0, -3], "charge_transition_levels": [{"transition": "(0/-3)", "above_valence_band_eV": {"HSE06": 1.17, "r2SCAN": 0.88, "r2SCAN_in_the_large_cell": 0.88}, "below_conduction_band_in_HSE06_eV": 0.18}], "levels_of_metastable_charges_between": [{"transition": "(-1/-2)", "above_valence_band_eV": {"HSE06": 0.92, "r2SCAN": 0.71}, "below_conduction_band_in_HSE06_eV": 0.43}, {"transition": "(-2/-3)", "above_valence_band_eV": {"HSE06": 0.9, "r2SCAN": 0.59}, "below_conduction_band_in_HSE06_eV": 0.45}], "parts_alone": {"Mg_In": {"stable_charges_in_HSE06": [-1], "charge_transition_levels": []}, "v_In": {"stable_charges_in_HSE06": [0, -1, -2, -3], "charge_transition_levels": [{"transition": "(0/-1)", "above_valence_band_eV": {"HSE06": 0.62, "r2SCAN": 0.32, "r2SCAN_in_the_large_cell": 0.33}, "below_conduction_band_in_HSE06_eV": 0.73}, {"transition": "(-1/-2)", "above_valence_band_eV": {"HSE06": 0.64, "r2SCAN": 0.45, "r2SCAN_in_the_large_cell": 0.46}, "below_conduction_band_in_HSE06_eV": 0.71}, {"transition": "(-2/-3)", "above_valence_band_eV": {"HSE06": 0.96, "r2SCAN": 0.7, "r2SCAN_in_the_large_cell": 0.69}, "below_conduction_band_in_HSE06_eV": 0.39}]}}, "states": [{"method": "HSE06, with r²SCAN's change to the finer mesh in its energy", "charge": 0, "stable_for_fermi_levels_eV": [0.0, 1.17], "net_spin_μB": 0, "structure": "One P lies between the sites, with 3 P at 2.25 to 2.26 Å. One Mg lies on a 4-fold site of In, with 3 P at 2.47 to 2.48 Å. A 4-fold site of P is empty, 3.88 Å from the P and 2.80 Å from the Mg. A 4-fold site of In is empty, 1.33 Å from the P and 4.41 Å from the Mg. The two empty sites are 2.56 Å apart. Those two atoms are 5.52 Å apart. Of the host's other atoms, these have drawn together: In–In from 4.18 to 3.18 Å.", "energy_eV": {"HSE06": 9282.895}, "of_which_Kumagai_Oba_correction_eV": 0, "nearest_atoms": ["P 0.93 1.72 -1.72", "Mg 0.24 -2.16 2.16", "In -2.75 -1.69 -0.56", "In -2.75 0.56 1.69", "P 1.58 -0.34 -2.36", "P 1.58 2.36 0.34", "P -1.15 2.35 -2.35", "P -1.37 -3.48 3.48", "P 1.60 -3.44 0.52", "P 1.60 -0.52 3.44", "In 0.18 3.94 -3.94", "In 3.14 3.95 -0.98", "In 3.14 0.98 -3.95"], "next_state_found": {"method": "HSE06, with r²SCAN's change to the finer mesh in its energy", "higher_by_eV": {"HSE06": 0.15}, "net_spin_μB": 0, "structure": "One P lies between the sites, with 3 P at 2.22 to 2.27 Å. One Mg lies on a 4-fold site of In, with 4 P at 2.50 to 2.61 Å. A 4-fold site of P is empty, 3.90 Å from the P and 4.83 Å from the Mg. A 4-fold site of In is empty, 1.34 Å from the P and 4.08 Å from the Mg. The two empty sites are 2.56 Å apart. Those two atoms are 4.31 Å apart. Of the host's other atoms, these have drawn together: In–In from 4.18 to 3.17 Å."}}, {"method": "HSE06, with r²SCAN's change to the finer mesh in its energy", "charge": -1, "stable_for_fermi_levels_eV": null, "net_spin_μB": 1, "structure": "One P lies between the sites, with 3 P at 2.22 to 2.27 Å. One Mg lies on a 4-fold site of In, with 4 P at 2.51 to 2.62 Å. A 4-fold site of P is empty, 3.89 Å from the P and 4.77 Å from the Mg. A 4-fold site of In is empty, 1.33 Å from the P and 4.06 Å from the Mg. The two empty sites are 2.56 Å apart. Those two atoms are 4.31 Å apart. Of the host's other atoms, these have drawn together: In–In from 4.18 to 3.36 Å and In–In from 4.18 to 3.21 Å. Its largest moments, in μB, are 0.29 on In and 0.14 on In.", "energy_eV": {"HSE06": 9284.591}, "of_which_Kumagai_Oba_correction_eV": 0.175}, {"method": "HSE06, with r²SCAN's change to the finer mesh in its energy", "charge": -2, "stable_for_fermi_levels_eV": null, "net_spin_μB": 0, "structure": "One P lies between the sites, with 1 P at 2.34 Å and 2 In at 2.65 Å. One Mg lies 0.34 Å from a 4-fold site of In, with 3 P at 2.47 to 2.50 Å. A 4-fold site of In is empty, 1.57 Å from the P and 4.40 Å from the Mg. A 4-fold site of P is empty, 1.25 Å from the P and 2.88 Å from the Mg. The two empty sites are 2.56 Å apart. Those two atoms are 3.88 Å apart.", "energy_eV": {"HSE06": 9285.515}, "of_which_Kumagai_Oba_correction_eV": 0.538}, {"method": "HSE06, with r²SCAN's change to the finer mesh in its energy", "charge": -3, "stable_for_fermi_levels_eV": [1.17, 1.35], "net_spin_μB": 1, "structure": "One Mg lies on a 4-fold site of In, with 4 P at 2.52 to 2.56 Å. A 4-fold site of In is empty, 4.16 Å from the Mg. Its largest moments, in μB, are 0.79 on P.", "energy_eV": {"HSE06": 9286.413}, "of_which_Kumagai_Oba_correction_eV": 1.06, "nearest_atoms": ["Mg -1.47 0.05 1.47", "P 2.77 -1.38 -2.77", "P 0.14 1.26 -2.77", "P 2.77 1.27 -0.13", "P 0.01 1.45 2.94", "P -2.94 1.45 -0.01", "P -0.11 -1.59 0.10", "P -2.92 -1.49 2.92"]}, {"method": "HSE06", "charge": -4, "stable_for_fermi_levels_eV": null, "net_spin_μB": 0, "structure": "One Mg lies on a 4-fold site of In, with 4 P at 2.49 to 2.57 Å. A 4-fold site of In is empty, 4.03 Å from the Mg.", "energy_eV": {"HSE06": 9287.889}, "of_which_Kumagai_Oba_correction_eV": 1.766}], "search": {"charges_tried": [-6, -5, -4, -3, -2, -1, 0, 1, 2], "r2SCAN_relaxations_in_the_small_cell": 444, "r2SCAN_relaxations_in_the_main_cell": 86, "HSE06_relaxations": 22}, "host_crystal": {"lattice": "relaxed in r²SCAN", "primitive_cell_Å": ["2.9536 -2.9536 0.0000", "-2.9536 0.0000 -2.9536", "2.9536 2.9536 0.0000"], "atoms_Å": ["In 0.0000 0.0000 0.0000", "P 1.4768 -1.4768 -1.4768"], "static_permittivity_in_r2SCAN_xx_yy_zz": [12.7, 12.7, 12.7], "supercells": {"small": {"atoms": 64, "nearest_image_Å": 11.8}, "main": {"atoms": 216, "nearest_image_Å": 17.7, "matrix": [[-3, -6, -3], [-3, 0, 3], [-3, 0, -3]], "k_point": [0.23, -0.23, -0.25]}, "large": {"atoms": 512, "nearest_image_Å": 23.6}}}, "notes_on_the_results": {"notes_with_values_in_HSE06_unless_they_name_another_method": ["Mg_In–v_In(0) is metastable: in r²SCAN the same atoms are 0.72 eV lower as another defect, which isn't counted and wasn't itself searched. There: One P lies on a 4-fold site of In, with 3 P at 2.27 to 2.28 Å. One Mg lies on a 4-fold site of In, with 3 P at 2.47 to 2.48 Å. A 4-fold site of P is empty, 2.63 Å from the P and 2.78 Å from the Mg. Those two atoms are 4.42 Å apart. Of the host's other atoms, these have drawn together: In–In from 4.18 to 3.12 Å.", "Mg_In–v_In(0) has more of the host's atoms off their sites than at -4, so its further carriers may be held by the rearranged host as much as by the defect.", "In r²SCAN, at some Fermi levels, the atoms of Mg_In–v_In are lower as another defect of charge +2, which isn't counted. There: One P lies on a 4-fold site of In, with 3 P at 2.27 to 2.28 Å. One Mg lies 0.41 Å from a 4-fold site of In, with 3 P at 2.46 Å. A 4-fold site of P is empty, 2.57 Å from the P and 2.97 Å from the Mg. Those two atoms are 4.54 Å apart.", "v_In(0) is metastable: in r²SCAN the same atoms are 0.75 eV lower as another defect, which isn't counted and wasn't itself searched. There: One P lies on a 4-fold site of In, with 3 P at 2.27 to 2.28 Å. A 4-fold site of P is empty, 2.61 Å from the P. Of the host's other atoms, these have drawn together: In–In from 4.18 to 3.20 Å and In–In from 4.18 to 3.20 Å. Its largest moments, in μB, are 0.21 on In and 0.21 on In.", "v_In(0) has more of the host's atoms off their sites than at -3, so its further carriers may be held by the rearranged host as much as by the defect.", "v_In(-1) has another spin within 0.1 eV, so its spin is undecided.", "In r²SCAN, at some Fermi levels, the atoms of v_In are lower as another defect of charge +1, which isn't counted. There: One P lies on a 4-fold site of In, with 3 P at 2.27 Å. A 4-fold site of P is empty, 2.64 Å from the P.", "v_In(+1) has a state in which atoms of the host have joined or left their sites to take the further holes, which isn't counted. It would lie under the less positive charges for a Fermi level below 0.85 eV."]}, "run_times": ["search of many r²SCAN relaxations, four at a time, in the small cell, 14 runs (63 to 64 atoms): 606 to 2,867 s each on 16 vCPUs (AMD EPYC, Intel Xeon).", "r²SCAN relaxation, in the main cell, 88 runs: 4 to 24 s each on one H100.", "HSE06 band edges, in the primitive cell (2 atoms): 10 s on 32 vCPUs (AMD EPYC).", "r²SCAN band edges, in the primitive cell, 2 runs (2 atoms): 5 to 24 s each on 32 vCPUs (AMD EPYC).", "HSE06 relaxation, in the main cell, 23 runs: 12 to 51 s each on one H100.", "r²SCAN single point, in the main cell on 2×2×2 k-points, 27 runs: 8 to 28 s each on one H100.", "r²SCAN single point, in the main cell, 10 runs: 4 to 7 s each on one H100.", "r²SCAN relaxation, in the large cell, 4 runs: 12 to 31 s each on one H100."]}